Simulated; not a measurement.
{"material": "amorphous Hf₆₇Y₃₃ oxide", "family": "amorphous high-κ oxides", "design": {"base": "Hf", "second": "Y", "second_percent": 33, "third": null, "third_percent": 0, "fourth": null, "fourth_percent": 0, "nitrogen": 0}, "nominal_atomic_percent": {"Hf": 23.63, "O": 64.73, "Y": 11.64}, "method": "One cell of this glass, which learned potentials quenched from the melt and DFT then relaxed. One cell's values scatter about the glass's. Springs kept the hot anions from pairing. So fast a quench leaves more disorder than a real glass has, and the composition may really crystallise or unmix. VASP then calculated the cells in r²SCAN+rVV10 at one k-point, without spin. A cell counts as relaxed if no force is over 0.15 eV/Å. A learned potential proposes how the ions follow a strain or a field, and directions in which it slides are pinned. That can leave one cell's modulus a fifth too high. The moduli are Voigt's averages, an upper bound. Neighbours are counted within 1.32 times the cation's usual distance to its three nearest anions, and their means are over the cations. The mean bond length averages each kind of bond's median. The formation energy is from the elements' crystals and molecules, whose runs had their own cutoff and k-meshes, with no correction. The electrons' responses are plain r²SCAN's. The spectrum is of independent electrons on a finer mesh, with the empty bands raised by HSE06's shift. Tauc's line is fitted where α is 30,000 to 200,000 per cm, and no gap is given where it ends well below the cells' lowest transitions. The index is at 633 nm, from ε∞ in a finite field, with that spectrum's dispersion.", "check_against_measurements": {"summary": "Against measurements on dense films and bulk glasses of oxides and oxynitrides, this method's mean error, and its root-mean-square error in a change, were: density 1% low and 5% (45 cases); Young's modulus 18% low and 21% (29 cases); index 1% high and 3% (34 cases); dielectric constant κ 3% low and 37% (76 cases); Tauc gap 13% low and 23% (31 cases, and 1 with no value). Over amorphous materials of all sorts, they were 1% high and 2% for 50 bond lengths, and 1% high and 13% for 53 coordination numbers. No formation energy or thermal conductivity was compared.", "properties": {"density": {"bar": "met", "least_change_taken_as_resolved": "12%"}, "Young's modulus": {"bar": "missed, with an error in a change of 21% (23% among films), against a bar of 11% and 64% for predicting no change", "least_change_taken_as_resolved": "26%"}, "refractive index": {"bar": "missed, with an error in a change of 4.1% among films, against a bar of 3.5% and 19% for predicting no change", "least_change_taken_as_resolved": "7%"}, "dielectric constant κ": {"bar": "missed, with an error in a change of 37% (45% among films), against a bar of 15% and 90% for predicting no change", "least_change_taken_as_resolved": "57%"}, "Tauc gap": {"bar": "missed, with an error in a change of 23%, against a bar of 9% and 39% for predicting no change", "least_change_taken_as_resolved": "26%"}, "mean bond length": {"bar": "missed, with an error in a change of 2.7% among films, against a bar of 2% and 22% for predicting no change", "least_change_taken_as_resolved": "4%"}, "mean coordination number": {"bar": "missed, with an error in a change of 13% (15% among films), against a bar of 10% and 69% for predicting no change", "least_change_taken_as_resolved": "17%"}}}, "atoms_in_the_cell": {"Hf": 24, "O": 66, "Y": 12}, "density_g_per_cm3": 7.945, "mean_coordination": 6.361, "mean_bond_length_angstrom": 2.169, "formation_energy_ev_per_atom": -3.782, "failures": ["It gave no elastic constants. They came out unstable, which this method's noise can cause."], "structure_from_the_learned_potential": {"cubic_cell_side_angstrom": 11.048, "positions_angstrom": {"Hf": [[8.206, 2.659, 9.707], [2.565, 9.146, 9.187], [6.052, 5.142, 5.899], [8.035, 8.208, 4.897], [2.347, 7.529, 6.49], [8.507, 8.229, 0.915], [10.754, 5.275, 10.743], [10.513, 8.005, 9.15], [1.37, 7.725, 1.185], [2.72, 4.006, 6.959], [8.102, 2.365, 1.668], [5.768, 10.728, 3.148], [6.019, 10.876, 10.404], [5.752, 2.362, 7.364], [3.19, 1.203, 8.896], [2.982, 0.341, 1.02], [7.301, 7.862, 8.46], [0.378, 2.339, 5.063], [2.736, 3.942, 0.08], [1.808, 5.133, 3.586], [4.65, 7.009, 3.723], [0.142, 2.671, 1.677], [6.297, 5.448, 0.447], [11.014, 7.752, 4.329]], "O": [[7.086, 1.066, 6.613], [9.594, 4.081, 9.337], [3.214, 10.556, 7.758], [4.838, 8.918, 2.99], [4.471, 4.79, 10.658], [3.242, 7.692, 10.444], [9.463, 6.554, 5.046], [9.747, 1.631, 2.84], [7.284, 3.682, 0.3], [2.756, 6.851, 2.789], [9.087, 7.963, 2.975], [2.696, 9.375, 1.515], [1.242, 0.753, 9.277], [1.333, 8.829, 5.313], [0.473, 3.48, 6.801], [5.128, 10.882, 1.161], [1.022, 0.858, 1.254], [2.454, 3.273, 8.85], [7.382, 1.123, 10.921], [6.93, 1.328, 2.942], [5.697, 3.048, 5.332], [6.218, 6.51, 7.397], [5.26, 6.438, 1.842], [6.792, 9.171, 0.503], [0.307, 6.329, 2.797], [9.407, 1.39, 8.663], [7.875, 3.775, 3.091], [9.079, 7.333, 7.587], [3.873, 8.271, 5.274], [7.262, 9.065, 6.573], [1.191, 6.222, 5.278], [10.994, 6.048, 8.868], [3.838, 8.088, 7.886], [3.655, 2.02, 6.945], [0.871, 9.077, 10.464], [1.155, 8.346, 7.927], [4.162, 5.433, 4.847], [9.456, 10.013, 1.053], [9.743, 1.399, 5.596], [6.556, 6.722, 4.567], [9.702, 1.971, 0.293], [7.47, 9.836, 3.77], [3.362, 2.007, 10.951], [9.774, 9.84, 8.714], [10.519, 7.242, 0.351], [2.193, 3.705, 2.044], [5.291, 1.168, 8.943], [6.224, 9.556, 8.865], [6.954, 3.432, 8.453], [9.736, 9.347, 5.171], [4.729, 4.365, 7.367], [0.558, 9.022, 2.81], [9.933, 4.303, 1.305], [7.93, 6.286, 1.266], [2.303, 3.547, 4.98], [3.696, 10.543, 10.259], [3.632, 0.664, 2.876], [2.528, 5.823, 7.617], [0.09, 3.735, 3.633], [7.965, 4.399, 5.984], [6.164, 6.815, 10.057], [4.823, 10.967, 4.951], [8.604, 7.812, 9.992], [0.764, 3.435, 10.815], [1.617, 5.786, 0.284], [1.618, 0.874, 4.661]], "Y": [[9.143, 5.531, 2.95], [7.818, 2.422, 4.85], [9.759, 10.429, 3.127], [4.408, 6.154, 8.846], [3.732, 1.883, 4.659], [8.93, 10.858, 6.988], [4.719, 8.41, 0.818], [10.512, 11.041, 10.474], [0.212, 2.645, 8.812], [9.747, 5.389, 7.011], [2.615, 9.797, 3.863], [5.027, 9.726, 6.799]]}}, "structure_relaxed_by_dft": {"cubic_cell_side_angstrom": 11.022, "positions_angstrom": {"Hf": [[8.171, 2.649, 9.667], [2.545, 9.143, 9.156], [6.047, 5.132, 5.9], [8.023, 8.183, 4.883], [2.351, 7.513, 6.469], [8.501, 8.196, 0.919], [10.703, 5.259, 10.74], [10.494, 7.976, 9.128], [1.387, 7.709, 1.157], [2.717, 4.011, 6.932], [8.087, 2.359, 1.645], [5.755, 10.702, 3.136], [5.996, 10.85, 10.385], [5.729, 2.353, 7.34], [3.181, 1.22, 8.874], [2.974, 0.334, 1.014], [7.298, 7.852, 8.442], [0.38, 2.333, 5.051], [2.717, 3.935, 0.066], [1.797, 5.124, 3.574], [4.638, 6.994, 3.727], [0.151, 2.664, 1.681], [6.282, 5.43, 0.447], [10.993, 7.735, 4.306]], "O": [[7.057, 1.051, 6.594], [9.554, 4.071, 9.335], [3.209, 10.545, 7.73], [4.835, 8.889, 2.986], [4.461, 4.781, 10.641], [3.195, 7.682, 10.44], [9.444, 6.544, 5.035], [9.723, 1.647, 2.851], [7.259, 3.665, 0.277], [2.757, 6.839, 2.788], [9.075, 7.936, 2.972], [2.705, 9.357, 1.506], [1.244, 0.74, 9.256], [1.34, 8.81, 5.296], [0.478, 3.475, 6.783], [5.11, 10.846, 1.159], [1.011, 0.846, 1.267], [2.445, 3.283, 8.843], [7.373, 1.114, 10.896], [6.92, 1.317, 2.927], [5.68, 3.053, 5.313], [6.202, 6.504, 7.388], [5.263, 6.41, 1.857], [6.784, 9.146, 0.502], [0.306, 6.305, 2.779], [9.386, 1.377, 8.642], [7.808, 3.767, 3.07], [9.073, 7.309, 7.563], [3.878, 8.262, 5.266], [7.255, 9.041, 6.56], [1.177, 6.199, 5.275], [10.976, 6.016, 8.863], [3.825, 8.083, 7.878], [3.628, 2.027, 6.923], [0.861, 9.064, 10.436], [1.144, 8.323, 7.9], [4.131, 5.441, 4.899], [9.432, 9.987, 1.055], [9.724, 1.391, 5.586], [6.549, 6.697, 4.557], [9.686, 1.967, 0.281], [7.46, 9.805, 3.761], [3.349, 2.002, 10.926], [9.71, 9.797, 8.704], [10.496, 7.229, 0.358], [2.181, 3.686, 2.041], [5.28, 1.191, 8.938], [6.218, 9.544, 8.843], [6.957, 3.439, 8.383], [9.727, 9.321, 5.155], [4.718, 4.348, 7.371], [0.571, 9.003, 2.793], [9.89, 4.267, 1.319], [7.928, 6.252, 1.249], [2.297, 3.54, 4.957], [3.699, 10.522, 10.226], [3.636, 0.678, 2.858], [2.52, 5.82, 7.611], [0.076, 3.741, 3.639], [7.967, 4.395, 5.937], [6.141, 6.816, 10.049], [4.815, 10.951, 4.938], [8.59, 7.765, 9.973], [0.748, 3.424, 10.793], [1.607, 5.763, 0.291], [1.616, 0.871, 4.634]], "Y": [[9.103, 5.498, 2.968], [7.801, 2.413, 4.823], [9.752, 10.415, 3.122], [4.39, 6.144, 8.833], [3.74, 1.892, 4.631], [8.904, 10.824, 6.967], [4.723, 8.372, 0.814], [10.467, 11.015, 10.452], [0.199, 2.641, 8.795], [9.753, 5.371, 6.975], [2.611, 9.783, 3.848], [5.027, 9.711, 6.782]]}}, "run_times": ["melt and quench on the learned potential PET-MAD-S 1.6 (with VASP's single points, to correct its pressure), 5 runs (102 atoms): 7,553 to 11,276 s each on 4 vCPUs (AMD EPYC).", "r²SCAN+rVV10 relaxation in VASP, 6 runs (102 atoms): 364 to 629 s each on 16 vCPUs (AMD EPYC, Intel Xeon).", "r²SCAN response to a field in VASP, 4 runs (102 atoms): 1,213 to 3,642 s each on 16 vCPUs (AMD EPYC, Intel Xeon).", "r²SCAN+rVV10 force constants in VASP, 4 runs (102 atoms): 538 to 817 s each on 16 vCPUs (AMD EPYC, Intel Xeon).", "r²SCAN+rVV10 elastic constants in VASP, 5 runs (102 atoms): 798 to 1,591 s each on 16 vCPUs (AMD EPYC, Intel Xeon).", "HSE06 levels in VASP, 4 runs (102 atoms): 257 to 813 s each on 16 vCPUs (AMD EPYC).", "r²SCAN optical spectrum in VASP, 4 runs (102 atoms): 841 to 1,230 s each on 16 vCPUs (AMD EPYC).", "melt and quench on the learned potential PET-MAD-S 1.6 (102 atoms): 3,647 s on 4 vCPUs (Intel Xeon).", "r²SCAN+rVV10 elastic constants in VASP, with no result: 1,536 s on 16 vCPUs (Intel Xeon)."]}